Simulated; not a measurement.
{"property": "hyperfine couplings of a paramagnetic defect, as ESR and ENDOR would see them", "host": "zircon, ZrSiO₄", "formula": "ZrSiO4", "defect": "La on a site of Zr next to an interstitial H", "symbol": "La_Zr–H_i", "charge": 1, "spin_S": "1/2", "method": "Every coupling is calculated by DFT, and not measured, in the plane-wave PAW program VASP 6.6.1 (a patched build), with the tensors as in Szász, Hornos, Marsman and Gali (Phys. Rev. B 88, 075202). Each is under its method's name: the screened hybrid HSE06; DD-PBE0, an unscreened hybrid with a share of 1/ε∞ = 0.257 of exact exchange (with ε∞ from r²SCAN in our DFT code); the meta-GGA r²SCAN; or the GGA PBEsol. With less exact exchange a trapped carrier tends to spread further. The cell has 180 sites, on r²SCAN's lattice from our DFT code, with the Γ point alone, a cutoff of 400 eV and the PAW files H, La_GW, O, Si_GW and Zr_sv_GW. The starting structure and the spin came from an earlier search over sites, shapes and spins, in r²SCAN and HSE06 in our DFT code. HSE06 relaxed it at that spin, aiming at forces under 0.05 eV/Å. Each method was then made self-consistent at that one structure and spin, from HSE06's orbitals. The contact term includes VASP's perturbative term for the core's polarisation at O, which VASP finds with a GGA's potential in every method. It leaves out the frozen core's polarisation at La, Si and Zr. No quadrupole coupling is given for La, as the field gradient there depends too much on the PAW file or on spin–orbit coupling. The calculation is scalar-relativistic, with no spin–orbit coupling, and so has no g shift and no orbital term. It has no vibrations either. Nuclear spins, moments and abundances are from EasySpin's table, after Stone (IAEA INDC(NDS)-0658 and 0650).", "lab_check": "For nuclei other than transition-metal guests' own, the method passed its check against 73 measured couplings of 45 centres: HSE06's median error in a coupling's size was 7%, with 65 within 30%. DD-PBE0's was 7%, r²SCAN's 10% and PBEsol's 19%. HSE06's median error in 16 measured quadrupole couplings' sizes was 8%, and 58 of 71 centres had the point group of their source's model. Signs weren't checked, and many of the measured values were read from abstracts or from others' tables. Another 8 measured centres have no finished calculation.", "known_error": "In tests in HSE06 on a few centres, the largest coupling of the atom with the most spin changed by up to 7% in a cell twice as large (5 centres, in SiC, AlN, Si₃N₄ and HfO₂), by up to 3% with a higher cutoff and finer grids (9 centres), and by under 1% when relaxed further (10). In the first two of those tests, weaker couplings changed by up to 11% and 6%. All of those were at the Γ point. For five more centres in smaller cells of InGaZnO₄, In₂O₃ and ZnO, three of them at a mean-value point, the higher cutoff and finer grids changed none by over 4%. In narrower gaps the spin reaches further, and the errors are larger: for Se⁺ in Si, in PBEsol, 512 sites on a mesh changed the nearest Si's coupling by about 20%, and a weaker one by over a factor of two. Each PAW file was tested on a few small radicals or free ions, against all-electron X2C in PySCF in the same functional, with the coupling's operator by our own code. Each isotope below has VASP's error in a for the worst test with s-like spin, and for the worst with pure p or d spin, whose a comes from polarisation alone, where there was such a test. Those errors are percentages of the all-electron HSE06 value, and a positive one lies on the side away from zero. With p or d spin, much of r²SCAN's and PBEsol's difference from HSE06 in a is this error in the core's treatment, so b and the atoms' spins compare the functionals more fairly. The field gradients weren't tested in that way. Quadrupole couplings of B, Zn, Ga, Ge and In may be somewhat off. Searching 61 defects again, with three times the random moves, found a lower state at 7 of their 183 stable charges (4%).", "definitions": "Couplings are for H = S·A·I, with the state's whole spin S, and include the sign of the isotope's magnetic moment. The isotropic part a is the contact term. The axial part b is half of the dipolar principal value of largest size, so an axial tensor has a + 2b along its axis and a − b across it. At g = 2, 28.0 MHz splits a line by 1 mT. Vzz is the electric field gradient's principal value of largest size, and η is |Vxx − Vyy|/|Vzz|. In the methods other than HSE06, b and Vzz are from the principal values whose axes lie nearest to HSE06's. An atom's spin is the net spin, in electrons, of all the space that is nearer to it than to any other atom, so a vacancy's is shared among its neighbours. The parts by angular momentum are those within its PAW sphere, which misses much of a diffuse orbital and can take in some of a neighbour's. Places are in Å from the defect's middle. They and the axes are in the Cartesian frame of the primitive cell below. A small v is a vacancy.", "notes": ["In the search this charge was never the lowest, at any Fermi level in the gap, so it would be seen only out of equilibrium, as after light or irradiation.", "A small a of Zr is rough, and wasn't used in finding the point group. The couplings were calculated with VASP's fine grid doubled. "], "structure_in_HSE06": {"in_words": "One La lies on an 8-fold site of Zr, with 8 O at 2.29 to 2.58 Å. One H lies between the sites, with 1 O at 0.99 Å. Those two atoms are 3.01 Å apart.", "atoms_as_element_x_y_z_spin": ["La -0.71 -0.66 -1.15 0.01", "H 0.71 0.66 1.15 0.00", "O 0.57 -0.31 1.05 0.00", "O 0.56 2.54 1.44 0.00", "Si -0.81 -0.63 2.00 0.00", "O -2.97 -0.65 -1.52 0.00", "O -0.69 1.61 -0.75 0.01", "O -0.62 -2.94 -0.75 0.01", "O 2.73 0.57 2.29 0.00", "O 1.62 -0.69 -1.46 0.00", "O -0.65 0.58 -3.21 0.03", "O -0.78 0.59 3.04 0.00", "O 2.67 1.43 -0.04 0.00", "O -1.98 -0.69 0.93 0.00", "O -0.80 -2.01 -3.34 0.50", "Zr 2.82 -0.68 0.35 0.00", "Si -0.67 2.77 0.38 0.00", "Zr 2.69 2.67 1.88 0.00", "O -1.83 -3.83 -4.52 0.38"]}, "spin_on_all_atoms_by_element": {"HSE06": {"H": 0.0, "La": 0.01, "O": 1.03, "Si": -0.01, "Zr": -0.02}, "DD-PBE0": {"H": 0.0, "La": 0.01, "O": 1.03, "Si": -0.01, "Zr": -0.02}, "r²SCAN": {"H": 0.0, "La": 0.01, "O": 1.03, "Si": -0.02, "Zr": -0.02}, "PBEsol": {"H": 0.0, "La": 0.01, "O": 1.02, "Si": -0.01, "Zr": -0.02}}, "isotopes": {"¹³⁹La": {"I": "7/2", "γ/2π_MHz/T": 6.061, "Q_barn": 0.2, "natural_abundance_percent": 99.91, "tests_on_radicals": {"with pure d spin": "none", "with s-like spin": {"all_electron_a_in_HSE06_MHz": 2920, "VASP's_error_percent": {"HSE06": -8, "r²SCAN": -11, "PBEsol": -17}}, "VASP's_error_in_b_in_HSE06_percent": -2}}, "¹H": {"I": "1/2", "γ/2π_MHz/T": 42.577, "natural_abundance_percent": 99.9885, "tests_on_radicals": {"with s-like spin": {"all_electron_a_in_HSE06_MHz": 1440, "VASP's_error_percent": {"HSE06": 0, "r²SCAN": 1, "PBEsol": 0}}}}, "¹⁷O": {"I": "5/2", "γ/2π_MHz/T": -5.774, "Q_barn": -0.0256, "natural_abundance_percent": 0.038, "tests_on_radicals": {"with s-like spin": {"all_electron_a_in_HSE06_MHz": -275, "VASP's_error_percent": {"HSE06": 3, "r²SCAN": 15, "PBEsol": 6}}, "with pure p spin": {"all_electron_a_in_HSE06_MHz": -58.8, "VASP's_error_percent": {"HSE06": 5, "r²SCAN": 69, "PBEsol": 19}}, "VASP's_error_in_b_in_HSE06_percent": 2}}, "²⁹Si": {"I": "1/2", "γ/2π_MHz/T": -8.465, "natural_abundance_percent": 4.6832, "tests_on_radicals": {"with s-like spin": {"all_electron_a_in_HSE06_MHz": -416, "VASP's_error_percent": {"HSE06": 1, "r²SCAN": -5, "PBEsol": 2}}, "with pure p spin": {"all_electron_a_in_HSE06_MHz": -145, "VASP's_error_percent": {"HSE06": 3, "r²SCAN": -15, "PBEsol": 8}}, "VASP's_error_in_b_in_HSE06_percent": -1}}, "⁹¹Zr": {"I": "5/2", "γ/2π_MHz/T": -3.975, "Q_barn": -0.176, "natural_abundance_percent": 11.22, "tests_on_radicals": {"with pure d spin": {"all_electron_a_in_HSE06_MHz": 241, "VASP's_error_percent": {"HSE06": 16, "r²SCAN": 58}}, "with s-like spin": {"all_electron_a_in_HSE06_MHz": -255, "VASP's_error_percent": {"HSE06": -12, "r²SCAN": -9, "PBEsol": -10}}, "VASP's_error_in_b_in_HSE06_percent": 0}}}, "about_the_shells": "No symmetry was imposed on the runs. The approximate point group has those of the crystal's operations that keep the nearby atoms within 0.07 Å (0.2 Å in a flexible network, if its bonds match), and the main spins and their couplings within 15%, in HSE06 or on a mesh if one was run. Spins and tensors are averaged over it, since the supercell and its k-point often have less symmetry than the defect. Where they split like nuclei by more than that, the group found is too low. A shell is the nuclei of one element that lie about as far from the defect's middle and whose principal values match within about 5% of the largest, by symmetry or by chance. Its values are their mean, and its place, neighbours and axis are those of one of them. Only the defect's own atoms, those with the most spin and the most strongly coupled are given, and none that lies nearly as close to the defect's image in the next cell. The values are for one frozen structure, whose spin can be gathered on fewer atoms than ESR finds. A real centre that hops or tunnels between like distortions shows their average, and one on another of the host's sites may differ.", "approximate_point_group": "C1", "shells": [{"nucleus": "¹³⁹La", "count": 1, "role": "the defect's own", "place_Å": "-0.71 -0.66 -1.15", "from_the_nearest_atom_with_the_most_spin_Å": 2.58, "neighbours": "8 O at 2.29 to 2.58 Å", "spin_on_each_atom": {"HSE06": 0.007, "DD-PBE0": 0.007, "r²SCAN": 0.008, "PBEsol": 0.009}, "spin_in_its_sphere_in_HSE06": {"s": 0.001, "p": 0.008, "d": -0.001}, "isotropic_a_MHz": {"HSE06": -7.56, "DD-PBE0": -6.28, "r²SCAN": 0.15, "PBEsol": -12.0}, "axial_b_MHz": {"HSE06": 20.5, "DD-PBE0": 20.2, "r²SCAN": 24.7, "PBEsol": 21.9}, "principal_values_in_HSE06_MHz": [33.4, -28.9, -27.2], "axis_of_b_in_HSE06": "-0.04 0.83 0.56"}, {"nucleus": "¹H", "count": 1, "role": "the defect's own", "place_Å": "0.71 0.66 1.15", "from_the_nearest_atom_with_the_most_spin_Å": 5.44, "neighbours": "1 O at 0.99 Å", "spin_on_each_atom": {"HSE06": 0.0, "DD-PBE0": 0.0, "r²SCAN": 0.0, "PBEsol": 0.0}, "isotropic_a_MHz": {"HSE06": -0.03, "DD-PBE0": -0.03, "r²SCAN": 0.03, "PBEsol": 0.09}, "axial_b_MHz": {"HSE06": 0.46, "DD-PBE0": 0.46, "r²SCAN": 0.4, "PBEsol": 0.35}, "principal_values_in_HSE06_MHz": [0.88, -0.63, -0.34], "axis_of_b_in_HSE06": "0.29 0.60 0.75"}, {"nucleus": "¹⁷O", "count": 1, "role": "the one with the most spin in HSE06", "place_Å": "-0.80 -2.01 -3.34", "neighbours": "1 Si at 1.68 Å, 1 Zr at 2.22 Å and 1 La at 2.58 Å", "spin_on_each_atom": {"HSE06": 0.505, "DD-PBE0": 0.512, "r²SCAN": 0.395, "PBEsol": 0.311}, "spin_in_its_sphere_in_HSE06": {"s": 0.011, "p": 0.426}, "isotropic_a_MHz": {"HSE06": -59.9, "DD-PBE0": -60.3, "r²SCAN": -66.2, "PBEsol": -27.8}, "core's_part_of_a_in_HSE06_MHz": 67.9, "axial_b_MHz": {"HSE06": -80.4, "DD-PBE0": -81.7, "r²SCAN": -62.8, "PBEsol": -47.5}, "principal_values_in_HSE06_MHz": [-221, 21.1, 20.0], "axis_of_b_in_HSE06": "0.57 0.51 0.64", "quadrupole_coupling_eQVzz/h_MHz": {"HSE06": -8.4, "DD-PBE0": -8.57, "r²SCAN": -5.92, "PBEsol": -4.2}, "η_in_HSE06": 0.87}, {"nucleus": "¹⁷O", "count": 1, "place_Å": "-1.83 -3.83 -4.52", "from_the_nearest_atom_with_the_most_spin_Å": 2.4, "neighbours": "1 Si at 1.67 Å and 2 Zr at 2.24 to 2.29 Å", "spin_on_each_atom": {"HSE06": 0.377, "DD-PBE0": 0.379, "r²SCAN": 0.313, "PBEsol": 0.258}, "spin_in_its_sphere_in_HSE06": {"s": 0.009, "p": 0.323}, "isotropic_a_MHz": {"HSE06": -47.5, "DD-PBE0": -47.8, "r²SCAN": -52.2, "PBEsol": -22.7}, "core's_part_of_a_in_HSE06_MHz": 52.2, "axial_b_MHz": {"HSE06": -61.6, "DD-PBE0": -62.0, "r²SCAN": -50.5, "PBEsol": -40.0}, "principal_values_in_HSE06_MHz": [-171, 14.8, 13.4], "axis_of_b_in_HSE06": "0.29 0.88 0.37", "quadrupole_coupling_eQVzz/h_MHz": {"HSE06": -5.04, "DD-PBE0": -5.11, "r²SCAN": -3.51, "PBEsol": -2.2}, "η_in_HSE06": 0.87}, {"nucleus": "²⁹Si", "count": 1, "place_Å": "-0.69 -0.62 -4.26", "from_the_nearest_atom_with_the_most_spin_Å": 1.68, "neighbours": "4 O at 1.60 to 1.68 Å", "spin_on_each_atom": {"HSE06": -0.007, "DD-PBE0": -0.007, "r²SCAN": -0.008, "PBEsol": -0.004}, "spin_in_its_sphere_in_HSE06": {"s": -0.002, "p": -0.006}, "isotropic_a_MHz": {"HSE06": 18.7, "DD-PBE0": 18.8, "r²SCAN": 17.6, "PBEsol": 12.7}, "axial_b_MHz": {"HSE06": -0.79, "DD-PBE0": -0.8, "r²SCAN": -0.49, "PBEsol": -0.45}, "principal_values_in_HSE06_MHz": [19.9, 19.1, 17.1], "axis_of_b_in_HSE06": "0.02 0.87 -0.50"}, {"nucleus": "²⁹Si", "count": 1, "place_Å": "-0.59 -3.93 -5.63", "from_the_nearest_atom_with_the_most_spin_Å": 2.99, "neighbours": "4 O at 1.61 to 1.67 Å", "spin_on_each_atom": {"HSE06": -0.005, "DD-PBE0": -0.005, "r²SCAN": -0.005, "PBEsol": -0.003}, "spin_in_its_sphere_in_HSE06": {"s": -0.002, "p": -0.004}, "isotropic_a_MHz": {"HSE06": 14.6, "DD-PBE0": 14.6, "r²SCAN": 14.1, "PBEsol": 10.4}, "axial_b_MHz": {"HSE06": -0.61, "DD-PBE0": -0.61, "r²SCAN": -0.47, "PBEsol": -0.39}, "principal_values_in_HSE06_MHz": [15.3, 15.1, 13.4], "axis_of_b_in_HSE06": "-0.48 0.17 0.86"}, {"nucleus": "¹⁷O", "count": 1, "place_Å": "-0.65 0.58 -3.21", "from_the_nearest_atom_with_the_most_spin_Å": 2.6, "neighbours": "1 Si at 1.60 Å, 1 Zr at 2.19 Å and 1 La at 2.40 Å", "spin_on_each_atom": {"HSE06": 0.035, "DD-PBE0": 0.033, "r²SCAN": 0.051, "PBEsol": 0.05}, "spin_in_its_sphere_in_HSE06": {"s": 0.001, "p": 0.032}, "isotropic_a_MHz": {"HSE06": -1.56, "DD-PBE0": -1.46, "r²SCAN": -4.94, "PBEsol": -1.28}, "core's_part_of_a_in_HSE06_MHz": 5.21, "axial_b_MHz": {"HSE06": -6.44, "DD-PBE0": -6.2, "r²SCAN": -8.89, "PBEsol": -8.18}, "principal_values_in_HSE06_MHz": [-14.4, 5.01, 4.74], "axis_of_b_in_HSE06": "-0.30 0.90 -0.32", "quadrupole_coupling_eQVzz/h_MHz": {"HSE06": -3.83, "DD-PBE0": -3.84, "r²SCAN": -3.39, "PBEsol": -3.17}, "η_in_HSE06": 0.28}, {"nucleus": "⁹¹Zr", "count": 1, "place_Å": "-0.63 -4.10 -2.58", "from_the_nearest_atom_with_the_most_spin_Å": 2.22, "neighbours": "8 O at 2.06 to 2.30 Å", "spin_on_each_atom": {"HSE06": -0.014, "DD-PBE0": -0.014, "r²SCAN": -0.011, "PBEsol": -0.008}, "spin_in_its_sphere_in_HSE06": {"s": -0.002, "p": -0.001, "d": -0.009}, "isotropic_a_MHz": {"HSE06": 10.2, "DD-PBE0": 10.1, "r²SCAN": 7.24, "PBEsol": 5.71}, "axial_b_MHz": {"HSE06": 0.55, "DD-PBE0": 0.56, "r²SCAN": 0.5, "PBEsol": 0.34}, "principal_values_in_HSE06_MHz": [11.4, 9.95, 9.43], "axis_of_b_in_HSE06": "0.38 -0.65 0.66", "quadrupole_coupling_eQVzz/h_MHz": {"HSE06": -22.9, "DD-PBE0": -23.1, "r²SCAN": -21.6, "PBEsol": -21.6}, "η_in_HSE06": 0.29}], "agreement_between_methods": {"about": "Each is against HSE06. The overlap is 1 − Σ|s − s′|/Σ(|s| + |s′|) over all atoms, and is 1 where their spins are the same. The counts and the mean are over the shells above that have a principal value of 5 MHz or more in HSE06, and the mean is of the changes' sizes, in the principal value whose axis lies nearest to that of HSE06's largest. DD-PBE0 has nearly HSE06's share of exact exchange in this host, so their agreement is little test.", "DD-PBE0": {"overlap_of_the_atoms'_spins": 0.99, "shells_with_the_same_sign_of_a": "7 of 7", "same_strongest_shell": true, "mean_change_in_the_largest_principal_value_percent": 1}, "r²SCAN": {"overlap_of_the_atoms'_spins": 0.83, "shells_with_the_same_sign_of_a": "6 of 7", "same_strongest_shell": true, "mean_change_in_the_largest_principal_value_percent": 24}, "PBEsol": {"overlap_of_the_atoms'_spins": 0.7, "shells_with_the_same_sign_of_a": "7 of 7", "same_strongest_shell": true, "mean_change_in_the_largest_principal_value_percent": 31}}, "host_crystal": {"space_group": "I4_1/amd", "primitive_cell_Å": ["3.3114 3.3114 2.9940", "-3.3114 -3.3114 2.9940", "3.3114 -3.3114 -2.9940"], "supercell_matrix": [[-3, -2, -2], [2, 0, -1], [0, -1, 2]], "nearest_image_Å": 13.8}, "run_times": ["a rough start in PBEsol or PBEsol+U, an HSE06 relaxation, and the couplings in HSE06 and then in the three other methods, in VASP (181 atoms): 20,166 s on 16 vCPUs (AMD EPYC)."]}